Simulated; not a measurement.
{"series": "The ions of IrF₃₋ₙ(OH)ₙ, in the gas", "what_changes": "the number of F ligands that OH replaces, n", "about": "These values are gathered from the members' own records, and the series may have further members that aren't given here. A pair of members is compared in the methods that have both. The methods disagree on it if two put it in opposite orders, each by more than any stated margin, and it's otherwise too close to tell if one is within that margin. Signs are counted likewise. A percentage is null where the mean size is within the margin. Agreement between methods doesn't show that they're right.", "quantities": [{"quantity": "the vertical ionisation energy, in eV", "methods_and_checks": ["Single points in PySCF, in a triple-zeta basis with diffuse functions (quadruple zeta for CCSD(T)), on ωB97X-D3(BJ) structures, with a shared spin–orbit shift and, unless the value is vertical, zero-point energy. A member may never have been made. The check that follows covers only the members that are marked as within it. On 24 measured vertical ionisation energies of transition metals' compounds (d⁰ and d¹⁰ halides and oxides, metallocenes and two carbonyls), ωB97M-V is off by a mean of 0.22 eV (2.3%), which passes the limit of 5% that was set beforehand, as do its trends."], "members": [{"member": "IrF3", "note": "In B2GP-PLYP-D3(BJ), IrF3⁺ at the neutral's structure slid away from the electronic state that it started in.", "ωB97M-V": 11.21, "PBE0-D3(BJ)": 11.05, "r²SCAN-D4": 10.76, "B2GP-PLYP-D3(BJ)": 11.14, "CCSD(T)": 11.19}, {"member": "IrF2(OH)", "ωB97M-V": 10.53, "PBE0-D3(BJ)": 10.36, "r²SCAN-D4": 10.17, "B2GP-PLYP-D3(BJ)": 10.44, "CCSD(T)": 10.5}, {"member": "Ir(OH)3", "ωB97M-V": 8.92, "PBE0-D3(BJ)": 8.8, "r²SCAN-D4": 8.67, "B2GP-PLYP-D3(BJ)": 8.87, "CCSD(T)": 8.96}], "agreement": {"margin": 0.05, "all methods": {"on_each_member's_sign": {"agree": 3, "disagree": 0}, "on_each_pair's_order": {"agree": 3, "disagree": 0}}, "PBE0-D3(BJ) against ωB97M-V": {"on_each_member's_sign": {"agree": 3, "disagree": 0}, "on_each_pair's_order": {"agree": 3, "disagree": 0}, "mean_difference": -0.15, "mean_absolute_difference_as_percent_of_the_mean_size": 1.5, "mean_absolute_difference_in_changes_between_members_as_percent_of_their_mean_size": 2.2}, "r²SCAN-D4 against ωB97M-V": {"on_each_member's_sign": {"agree": 3, "disagree": 0}, "on_each_pair's_order": {"agree": 3, "disagree": 0}, "mean_difference": -0.353, "mean_absolute_difference_as_percent_of_the_mean_size": 3.5, "mean_absolute_difference_in_changes_between_members_as_percent_of_their_mean_size": 8.7}, "B2GP-PLYP-D3(BJ) against ωB97M-V": {"on_each_member's_sign": {"agree": 3, "disagree": 0}, "on_each_pair's_order": {"agree": 3, "disagree": 0}, "mean_difference": -0.07, "mean_absolute_difference_as_percent_of_the_mean_size": 0.7, "mean_absolute_difference_in_changes_between_members_as_percent_of_their_mean_size": 1.7}, "CCSD(T) against ωB97M-V": {"on_each_member's_sign": {"agree": 3, "disagree": 0}, "on_each_pair's_order": {"agree": 3, "disagree": 0}, "mean_difference": -0.00333, "mean_absolute_difference_as_percent_of_the_mean_size": 0.3, "mean_absolute_difference_in_changes_between_members_as_percent_of_their_mean_size": 3.1}}}, {"quantity": "the adiabatic ionisation energy, in eV", "methods_and_checks": ["Single points in PySCF, in a triple-zeta basis with diffuse functions (quadruple zeta for CCSD(T)), on ωB97X-D3(BJ) structures, with a shared spin–orbit shift and, unless the value is vertical, zero-point energy. A member may never have been made. Each ion has the lowest form that any start reached. Other isomers weren't searched for, and may lie lower. The check that follows covers only the members that are marked as within it. On 23 measured adiabatic ionisation energies of transition metals' compounds (small oxides, carbonyls, Cp compounds and three monofluorides), ωB97M-V is off by a mean of 0.22 eV (2.9%), which passes the limit of 5% that was set beforehand, as do its trends."], "members": [{"member": "IrF3", "note": "The methods disagree on the spin of IrF3⁺: the quartet is lower in PBE0-D3(BJ) and r²SCAN-D4, by up to 0.18 eV. The relaxed IrF3⁺ is taken as the doublet in every method.", "ωB97M-V": 10.84, "PBE0-D3(BJ)": 10.74, "r²SCAN-D4": 10.63, "B2GP-PLYP-D3(BJ)": 10.74, "CCSD(T)": 10.83}, {"member": "IrF2(OH)", "ωB97M-V": 9.88, "PBE0-D3(BJ)": 9.76, "r²SCAN-D4": 9.56, "B2GP-PLYP-D3(BJ)": 9.71, "CCSD(T)": 9.82}, {"member": "Ir(OH)3", "ωB97M-V": 8.71, "PBE0-D3(BJ)": 8.6, "r²SCAN-D4": 8.42, "B2GP-PLYP-D3(BJ)": 8.72, "CCSD(T)": 8.8}], "agreement": {"margin": 0.05, "all methods": {"on_each_member's_sign": {"agree": 3, "disagree": 0}, "on_each_pair's_order": {"agree": 3, "disagree": 0}}, "PBE0-D3(BJ) against ωB97M-V": {"on_each_member's_sign": {"agree": 3, "disagree": 0}, "on_each_pair's_order": {"agree": 3, "disagree": 0}, "mean_difference": -0.11, "mean_absolute_difference_as_percent_of_the_mean_size": 1.1, "mean_absolute_difference_in_changes_between_members_as_percent_of_their_mean_size": 0.9}, "r²SCAN-D4 against ωB97M-V": {"on_each_member's_sign": {"agree": 3, "disagree": 0}, "on_each_pair's_order": {"agree": 3, "disagree": 0}, "mean_difference": -0.273, "mean_absolute_difference_as_percent_of_the_mean_size": 2.8, "mean_absolute_difference_in_changes_between_members_as_percent_of_their_mean_size": 5.2}, "B2GP-PLYP-D3(BJ) against ωB97M-V": {"on_each_member's_sign": {"agree": 3, "disagree": 0}, "on_each_pair's_order": {"agree": 3, "disagree": 0}, "mean_difference": -0.0867, "mean_absolute_difference_as_percent_of_the_mean_size": 1.0, "mean_absolute_difference_in_changes_between_members_as_percent_of_their_mean_size": 8.5}, "CCSD(T) against ωB97M-V": {"on_each_member's_sign": {"agree": 3, "disagree": 0}, "on_each_pair's_order": {"agree": 3, "disagree": 0}, "mean_difference": 0.00667, "mean_absolute_difference_as_percent_of_the_mean_size": 0.5, "mean_absolute_difference_in_changes_between_members_as_percent_of_their_mean_size": 7.0}}}, {"quantity": "the adiabatic electron affinity, in eV", "methods_and_checks": ["Single points in PySCF, in a triple-zeta basis with diffuse functions (quadruple zeta for CCSD(T)), on ωB97X-D3(BJ) structures, with a shared spin–orbit shift and, unless the value is vertical, zero-point energy. A member may never have been made. Each ion has the lowest form that any start reached. Other isomers weren't searched for, and may lie lower. The check that follows covers only the members that are marked as within it. On 36 measured adiabatic electron affinities of transition metals' compounds (mostly oxides and carbonyls, with only two halides), ωB97M-V is off by a mean of 0.20 eV (9.8%), which passes the limit of 12% that was set beforehand, as do its trends."], "members": [{"member": "IrF3", "note": "The doublet of IrF3⁻ lies too close to its quartet to be sure of its spin.", "ωB97M-V": 2.95, "PBE0-D3(BJ)": 2.83, "r²SCAN-D4": 2.77, "B2GP-PLYP-D3(BJ)": 2.95, "CCSD(T)": 3.01}, {"member": "IrF2(OH)", "ωB97M-V": 2.65, "PBE0-D3(BJ)": 2.44, "r²SCAN-D4": 2.32, "B2GP-PLYP-D3(BJ)": 2.58, "CCSD(T)": 2.64}, {"member": "Ir(OH)3", "ωB97M-V": 1.43, "PBE0-D3(BJ)": 1.2, "r²SCAN-D4": 1.1, "B2GP-PLYP-D3(BJ)": 1.2, "CCSD(T)": 1.34}], "agreement": {"margin": 0.05, "all methods": {"on_each_member's_sign": {"agree": 3, "disagree": 0}, "on_each_pair's_order": {"agree": 3, "disagree": 0}}, "PBE0-D3(BJ) against ωB97M-V": {"on_each_member's_sign": {"agree": 3, "disagree": 0}, "on_each_pair's_order": {"agree": 3, "disagree": 0}, "mean_difference": -0.187, "mean_absolute_difference_as_percent_of_the_mean_size": 8.0, "mean_absolute_difference_in_changes_between_members_as_percent_of_their_mean_size": 7.2}, "r²SCAN-D4 against ωB97M-V": {"on_each_member's_sign": {"agree": 3, "disagree": 0}, "on_each_pair's_order": {"agree": 3, "disagree": 0}, "mean_difference": -0.28, "mean_absolute_difference_as_percent_of_the_mean_size": 11.9, "mean_absolute_difference_in_changes_between_members_as_percent_of_their_mean_size": 9.9}, "B2GP-PLYP-D3(BJ) against ωB97M-V": {"on_each_member's_sign": {"agree": 3, "disagree": 0}, "on_each_pair's_order": {"agree": 3, "disagree": 0}, "mean_difference": -0.1, "mean_absolute_difference_as_percent_of_the_mean_size": 4.3, "mean_absolute_difference_in_changes_between_members_as_percent_of_their_mean_size": 15.1}, "CCSD(T) against ωB97M-V": {"on_each_member's_sign": {"agree": 3, "disagree": 0}, "on_each_pair's_order": {"agree": 3, "disagree": 0}, "mean_difference": -0.0133, "mean_absolute_difference_as_percent_of_the_mean_size": 2.3, "mean_absolute_difference_in_changes_between_members_as_percent_of_their_mean_size": 9.9}}}, {"quantity": "the peak of the total cross section for ionisation by electrons, in Å²", "methods_and_checks": ["The binary-encounter-Bethe (BEB) model, on PySCF's Hartree–Fock orbitals with its threshold moved to DFT's ionisation energy, or on G₀W₀'s levels from ωB97X-D3(BJ). Both have core potentials beyond Ne. On 1 measured peak cross section of a transition metal's compound, BEB on Hartree–Fock's levels is off by 0.30 Å² (2.0%), but that is too few to judge."], "members": [{"member": "IrF3", "BEB on Hartree–Fock's levels": 7.19, "BEB on G₀W₀'s levels": 9.1}, {"member": "IrF2(OH)", "BEB on Hartree–Fock's levels": 8.12, "BEB on G₀W₀'s levels": 10.2}, {"member": "Ir(OH)3", "BEB on Hartree–Fock's levels": 10.6, "BEB on G₀W₀'s levels": 13.0}], "agreement": {"BEB on G₀W₀'s levels against BEB on Hartree–Fock's levels": {"on_each_member's_sign": {"agree": 3, "disagree": 0}, "on_each_pair's_order": {"agree": 3, "disagree": 0}, "mean_difference": 2.13, "mean_absolute_difference_as_percent_of_the_mean_size": 24.7, "mean_absolute_difference_in_changes_between_members_as_percent_of_their_mean_size": 14.4}}}, {"quantity": "the mean static electronic polarisability, in Å³", "methods_and_checks": ["ωB97M-V without its VV10 term, in PySCF, with all electrons in x2c-TZVPPall and diffuse functions. The polarisability is the electronic part alone, from the dipole in small static fields. The check that follows covers only the members that are marked as within it. On 16 measured polarisabilities (of hydrides, halides, three metallocenes and OsO4), ωB97M-V is off by a mean of 0.31 Å³ (3.6%), which passes the limit of 6% that was set beforehand, as do its trends."], "members": [{"member": "IrF3", "ωB97M-V": 5.58}, {"member": "IrF2(OH)", "ωB97M-V": 6.36}, {"member": "Ir(OH)3", "ωB97M-V": 7.93}]}]}